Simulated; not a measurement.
{"material": "Cu₃Au(111) on Ti-ended CaTiO₃(010) (orthorhombic perovskite structure)", "family": "metal films on oxides and halides", "design": {"metal": "Cu3Au(111)", "substrate": "CaTiO3(010):Ti"}, "interface": "Cu₃Au(111) on Ti-ended CaTiO₃(010) (orthorhombic perovskite structure)", "metal_structure": "L1₂", "model": "A clean film on a clean face, at 0 K. It is strained to a common cell with at least six of its atoms to a layer, and never to a smaller one or a multiple of that, even where the two lattices match, so it usually meets the face at many different sites. The work of adhesion is the work to part them, or twice the metal's surface energy if that is less. The contact angle follows from it by the Young–Dupré equation.", "method": "r²SCAN+rVV10 with PAW at 450 eV, in the DFT code. The learned potential PET-MAD searched for the face's reconstruction and the film's placing, and DFT relaxed the lowest that it found, with the ceramic's lower half held and the film's outer layers rigid. There is no dipole correction. Each material's crystal and surface energy, and an insulator's band edges, were calculated once beforehand, and aren't among this design's timed runs.", "check_against_measurements": {"summary": "The work of adhesion was compared with published wetting, mostly read at second hand (Harding 1970, Ogino 1973, Li 1992, Gladkikh 2015, and others). Nearly all is of liquid drops, whose works were divided by 0.78, the median ratio of the liquids' measured tensions to the calculated surface energies. On 46 pairs, changes were 0.73 J/m² off, against 0.84 for predicting none, but changes of substrate alone were no better than predicting none, and Fe, Co and Ni on silica came out about 1 J/m² too low. So the least change is supported only for a change of metal. A single contact angle, fitted to all pairs, does better, at 0.60. Pairs that reacted in the laboratory were left out, though some are allowed here, such as Ti on MgO. The angle was not scored, and the height and the barrier are unchecked. Three pairs that were found later, on Y₂O₃ and BaTiO₃, were missed by 0.4 to 0.6 J/m², and leave those figures nearly as they are. Only 16 of the listed crystals were compared, so the rest are unchecked, as are films of Sb, Bi and compounds.", "properties": {"work of adhesion": {"bar": "missed, with an error in a change of 0.73 J/m² where at most 0.45 was allowed, and 73% of signs right where 80% were needed", "least_change_taken_as_resolved": "0.8 J/m²"}}, "failed": {"a work of adhesion's change between two substrates": "an error in a change of 0.68 J/m², against a bar of 0.45 and 0.60 for predicting no change"}}, "warnings": ["This face's ending names its highest atoms, or an ionic crystal's highest cation, which needn't make up its whole outer plane.", "A barrier below about 1 eV may be no barrier at all, since r²SCAN's Fermi level stops near its own conduction edge, which lies up to 0.8 eV below HSE06's.", "There is no Hubbard U, and no spin unless the metal is a magnet, so electrons that pass to the oxide's cations are poorly described.", "The film is perfectly ordered, and none of its elements is let gather at a face. Its contact angle is only formal."], "work_of_adhesion_J_per_m2": 1.0, "work_to_part_J_per_m2": 1.0, "work_to_part_before_sides_relax_J_per_m2": 1.31, "work_to_part_by_PET_MAD_J_per_m2": 0.59, "given_back_as_sides_relax_J_per_m2": {"film": 0.13, "ceramic": 0.17}, "contact_angle_degrees": 113, "metal_surface_energy_J_per_m2": 1.63, "ceramic_surface_energy_mean_of_both_faces_J_per_m2": 1.47, "first_layer_above_highest_ceramic_atom_angstrom": 2.09, "first_layer_to_nearest_ceramic_atom": {"Au–Ca": {"least_angstrom": 4.41, "mean_angstrom": 4.67, "film_atoms": 6, "film_atoms_near_the_least": 4, "near_means_within_angstrom": 0.35}, "Au–O": {"least_angstrom": 2.71, "mean_angstrom": 2.87, "film_atoms": 6, "film_atoms_near_the_least": 5, "near_means_within_angstrom": 0.35}, "Au–Ti": {"least_angstrom": 2.77, "mean_angstrom": 3.07, "film_atoms": 6, "film_atoms_near_the_least": 4, "near_means_within_angstrom": 0.35}, "Cu–Ca": {"least_angstrom": 4.15, "mean_angstrom": 4.59, "film_atoms": 18, "film_atoms_near_the_least": 5, "near_means_within_angstrom": 0.35}, "Cu–O": {"least_angstrom": 2.0, "mean_angstrom": 2.58, "film_atoms": 18, "film_atoms_near_the_least": 8, "near_means_within_angstrom": 0.35}, "Cu–Ti": {"least_angstrom": 2.78, "mean_angstrom": 2.98, "film_atoms": 18, "film_atoms_near_the_least": 17, "near_means_within_angstrom": 0.35}}, "in_the_top_angstrom_of_a_cell_of_the_bare_face": "4 O and 2 Ti", "area_angstrom2": 145.4, "film_principal_strains": [0.0182, -0.0049], "angle_as_laid_between_film_shortest_in_plane_bond_and_face_shortest_repeat_degrees": 0.0, "k_mesh": [5, 1, 1], "electron_barrier_with_HSE06_edges_eV": 0.47, "ceramic_HSE06_gap_on_its_mesh_eV": 3.94, "barrier_range_over_the_middle_atoms_eV": 0.15, "barrier_definition": "The bulk's HSE06 conduction edge, lined up on the electrostatic potential at the slab's middle atoms, less the slab's r²SCAN+rVV10 Fermi level. The range is the span of those atoms' line-ups. That span is between single sites of a thin, relaxed slab, and isn't the mean's error. In 173 test designs the innermost atoms alone moved the mean by at most about 0.25 eV.", "bulk_HSE06_and_r2SCAN_edges_seconds_on_16_CPUs": 83, "crystals": ["CaTiO₃ is indexed in Pnma, with a = 5.435 Å, b = 7.608 Å, c = 5.350 Å, as DFT relaxed it. It started from the Crystallography Open Database's entry 1567488, which PET-MAD relaxed first.", "Cu₃Au is indexed in Pm-3m, with a = 3.716 Å, as DFT relaxed it. It started from the Crystallography Open Database's entry 9013496, which PET-MAD relaxed first."], "structure_relaxed_by_PET_MAD": {"cell_angstrom": [[5.35, 0.0, 0.0], [0.0, 27.173, 0.0], [0.0, 0.0, 33.321]], "elements": ["Ca", "Ca", "Ca", "Ca", "Ca", "Ca", "Ca", "Ca", "Ca", "Ca", "O", "O", "O", "O", "O", "O", "O", "O", "O", "O", "O", "O", "O", "O", "O", "O", "O", "O", "O", "O", "Ti", "Ti", "Ti", "Ti", "Ti", "Ti", "Ti", "Ti", "Ti", "Ti", "O", "O", "O", "O", "O", "O", "O", "O", "O", "O", "Ca", "Ca", "Ca", "Ca", "Ca", "Ca", "Ca", "Ca", "Ca", "Ca", "O", "O", "O", "O", "O", "O", "O", "O", "O", "O", "O", "O", "O", "O", "O", "O", "O", "O", "O", "O", "Ti", "Ti", "Ti", "Ti", "Ti", "Ti", "Ti", "Ti", "Ti", "Ti", "O", "O", "O", "O", "O", "O", "O", "O", "O", "O", "Ca", "Ca", "Ca", "Ca", "Ca", "Ca", "Ca", "Ca", "Ca", "Ca", "O", "O", "O", "O", "O", "O", "O", "O", "O", "O", "O", "O", "O", "O", "O", "O", "O", "O", "O", "O", "Ti", "Ti", "Ti", "Ti", "Ti", "Ti", "Ti", "Ti", "Ti", "Ti", "O", "O", "O", "O", "O", "O", "O", "O", "O", "O", "Ca", "Ca", "Ca", "Ca", "Ca", "Ca", "Ca", "Ca", "Ca", "Ca", "O", "O", "O", "O", "O", "O", "O", "O", "O", "O", "O", "O", "O", "O", "O", "O", "O", "O", "O", "O", "Ti", "Ti", "Ti", "Ti", "Ti", "Ti", "Ti", "Ti", "Ti", "Ti", "O", "O", "O", "O", "O", "O", "O", "O", "O", "O", "Cu", "Cu", "Cu", "Cu", "Cu", "Cu", "Cu", "Cu", "Cu", "Cu", "Cu", "Cu", "Cu", "Cu", "Cu", "Cu", "Cu", "Cu", "Au", "Au", "Au", "Au", "Au", "Au", "Cu", "Cu", "Cu", "Cu", "Cu", "Cu", "Cu", "Cu", "Cu", "Cu", "Cu", "Cu", "Cu", "Cu", "Cu", "Cu", "Cu", "Cu", "Au", "Au", "Au", "Au", "Au", "Au", "Cu", "Cu", "Cu", "Cu", "Cu", "Cu", "Cu", "Cu", "Cu", "Cu", "Cu", "Cu", "Cu", "Cu", "Cu", "Cu", "Cu", "Cu", "Au", "Au", "Au", "Au", "Au", "Au", "Cu", "Cu", "Cu", "Cu", "Cu", "Cu", "Cu", "Cu", "Cu", "Cu", "Cu", "Cu", "Cu", "Cu", "Cu", "Cu", "Cu", "Cu", "Au", "Au", "Au", "Au", "Au", "Au"], "positions_angstrom": [[2.761, 0.269, 5.69], [2.761, 5.704, 5.69], [2.761, 11.138, 5.69], [2.761, 16.573, 5.69], [2.761, 22.008, 5.69], [5.267, 2.986, 5.691], [5.267, 8.421, 5.691], [5.267, 13.856, 5.691], [5.267, 19.29, 5.691], [5.267, 24.725, 5.691], [3.022, 2.584, 5.5], [3.022, 8.019, 5.5], [3.022, 13.454, 5.5], [3.022, 18.888, 5.5], [3.022, 24.323, 5.5], [5.006, 5.302, 5.5], [5.006, 10.736, 5.5], [5.006, 16.171, 5.5], [5.006, 21.606, 5.5], [5.006, 27.04, 5.5], [1.599, 4.331, 7.121], [1.599, 9.766, 7.121], [1.599, 15.2, 7.121], [1.599, 20.635, 7.121], [1.599, 26.07, 7.121], [1.079, 1.613, 7.121], [1.079, 7.048, 7.121], [1.079, 12.483, 7.121], [1.079, 17.917, 7.121], [1.079, 23.352, 7.121], [2.675, 2.772, 7.351], [2.675, 8.206, 7.351], [2.675, 13.641, 7.351], [2.675, 19.076, 7.351], [2.675, 24.51, 7.351], [0.002, 0.054, 7.351], [0.002, 5.489, 7.351], [0.002, 10.924, 7.351], [0.002, 16.358, 7.351], [0.002, 21.793, 7.351], [3.757, 1.084, 7.67], [3.757, 6.518, 7.67], [3.757, 11.953, 7.67], [3.757, 17.388, 7.67], [3.757, 22.822, 7.67], [4.271, 3.801, 7.67], [4.271, 9.235, 7.67], [4.271, 14.67, 7.67], [4.271, 20.105, 7.67], [4.271, 25.539, 7.67], [2.71, 5.206, 9.345], [2.71, 10.64, 9.345], [2.71, 16.075, 9.345], [2.71, 21.51, 9.345], [2.71, 26.944, 9.345], [5.316, 2.488, 9.345], [5.316, 7.923, 9.345], [5.316, 13.358, 9.345], [5.316, 18.792, 9.345], [5.316, 24.227, 9.345], [2.278, 2.814, 9.313], [2.278, 8.249, 9.313], [2.278, 13.683, 9.313], [2.278, 19.118, 9.313], [2.278, 24.553, 9.313], [0.398, 0.097, 9.313], [0.398, 5.531, 9.313], [0.398, 10.966, 9.313], [0.398, 16.401, 9.313], [0.398, 21.835, 9.313], [4.232, 3.857, 10.911], [4.232, 9.291, 10.911], [4.232, 14.726, 10.911], [4.232, 20.161, 10.911], [4.232, 25.595, 10.911], [3.794, 1.139, 10.911], [3.794, 6.574, 10.911], [3.794, 12.009, 10.911], [3.794, 17.443, 10.911], [3.794, 22.878, 10.911], [0.005, 27.158, 11.201], [0.005, 5.419, 11.201], [0.005, 10.854, 11.201], [0.005, 16.288, 11.201], [0.005, 21.723, 11.201], [2.67, 2.702, 11.201], [2.67, 8.137, 11.201], [2.67, 13.571, 11.201], [2.67, 19.006, 11.201], [2.67, 24.441, 11.201], [1.117, 1.579, 11.523], [1.117, 7.013, 11.523], [1.117, 12.448, 11.523], [1.117, 17.883, 11.523], [1.117, 23.317, 11.523], [1.558, 4.296, 11.523], [1.558, 9.731, 11.523], [1.558, 15.165, 11.523], [1.558, 20.6, 11.523], [1.558, 26.035, 11.523], [2.605, 0.22, 13.138], [2.608, 5.653, 13.133], [2.63, 11.097, 13.121], [2.642, 16.527, 13.121], [2.621, 21.957, 13.128], [0.034, 2.938, 13.121], [0.054, 8.367, 13.13], [0.072, 13.806, 13.14], [0.066, 19.239, 13.132], [0.046, 24.684, 13.122], [3.076, 2.596, 13.153], [3.091, 8.032, 13.151], [3.111, 13.467, 13.155], [3.115, 18.912, 13.148], [3.09, 24.354, 13.154], [4.915, 5.327, 13.15], [4.94, 10.766, 13.157], [4.955, 16.182, 13.154], [4.938, 21.619, 13.151], [4.919, 27.056, 13.156], [1.515, 4.264, 14.712], [1.562, 9.71, 14.706], [1.593, 15.134, 14.736], [1.581, 20.574, 14.77], [1.528, 26.002, 14.759], [1.096, 1.547, 14.732], [1.108, 6.987, 14.769], [1.161, 12.415, 14.76], [1.171, 17.852, 14.709], [1.127, 23.296, 14.704], [2.65, 2.754, 15.006], [2.688, 8.186, 14.999], [2.72, 13.632, 15.01], [2.712, 19.045, 15.01], [2.666, 24.483, 14.996], [5.298, 0.044, 15.014], [5.303, 5.453, 15.014], [5.353, 10.889, 15.001], [5.367, 16.338, 15.009], [5.328, 21.772, 15.002], [3.771, 1.135, 15.384], [3.777, 6.572, 15.388], [3.853, 12.01, 15.394], [3.865, 17.435, 15.367], [3.8, 22.88, 15.368], [4.173, 3.849, 15.365], [4.24, 9.292, 15.368], [4.269, 14.722, 15.383], [4.261, 20.16, 15.386], [4.188, 25.598, 15.389], [2.689, 5.218, 17.026], [2.786, 10.677, 16.991], [2.832, 16.107, 17.04], [2.761, 21.501, 16.988], [2.709, 26.925, 16.989], [5.2, 2.518, 17.038], [5.267, 7.91, 16.991], [5.325, 13.335, 16.982], [5.341, 18.807, 17.022], [5.246, 24.263, 16.986], [2.168, 2.845, 16.974], [2.231, 8.336, 16.936], [2.286, 13.677, 16.98], [2.326, 19.005, 16.957], [2.199, 24.532, 17.013], [0.401, 0.097, 16.979], [0.357, 5.42, 16.956], [0.487, 10.942, 17.018], [0.519, 16.438, 16.972], [0.453, 21.922, 16.935], [4.07, 3.952, 18.637], [4.171, 9.394, 18.55], [4.325, 14.81, 18.488], [4.206, 20.275, 18.484], [4.133, 25.692, 18.549], [3.72, 1.223, 18.492], [3.82, 6.681, 18.499], [3.914, 12.104, 18.552], [3.976, 17.541, 18.645], [3.867, 22.985, 18.542], [0.01, 27.087, 18.791], [-0.018, 5.328, 18.8], [0.034, 10.738, 18.808], [0.148, 16.188, 18.788], [0.103, 21.626, 18.729], [2.536, 2.602, 18.793], [2.571, 8.039, 18.733], [2.678, 13.502, 18.792], [2.702, 18.919, 18.804], [2.647, 24.325, 18.805], [0.926, 1.663, 19.172], [1.114, 6.994, 18.945], [1.188, 12.523, 19.251], [1.237, 17.888, 19.239], [1.178, 23.254, 19.298], [1.462, 4.305, 19.23], [1.515, 9.667, 19.308], [1.773, 15.251, 19.162], [1.558, 20.577, 18.952], [1.516, 26.114, 19.235], [6.625, 17.852, 21.252], [3.855, 40.536, 21.521], [6.923, 26.75, 21.213], [4.022, 22.378, 21.437], [6.715, 36.032, 21.287], [4.074, 31.45, 21.358], [5.371, 20.091, 21.432], [2.505, 42.645, 21.14], [5.617, 29.041, 21.159], [2.776, 24.531, 21.6], [5.369, 38.112, 21.604], [2.779, 33.675, 21.428], [4.042, 17.855, 21.334], [6.554, 40.341, 21.224], [4.257, 26.931, 21.514], [6.78, 22.44, 21.274], [4.11, 35.962, 21.42], [6.843, 31.433, 21.244], [2.734, 20.106, 21.4], [5.2, 42.719, 21.467], [2.928, 29.131, 21.462], [5.363, 24.624, 21.425], [2.788, 38.218, 21.416], [5.418, 33.695, 21.404], [4.04, 19.356, 23.535], [6.772, 41.982, 23.437], [4.132, 28.43, 23.587], [6.741, 23.897, 23.566], [4.033, 37.489, 23.596], [6.769, 32.926, 23.51], [2.722, 21.662, 23.518], [5.39, 17.133, 23.51], [2.755, 30.718, 23.511], [5.461, 26.145, 23.549], [2.683, 39.725, 23.556], [5.42, 35.252, 23.516], [6.731, 19.34, 23.508], [4.017, 42.018, 23.595], [6.732, 28.4, 23.45], [4.112, 23.904, 23.598], [6.758, 37.486, 23.565], [4.106, 32.943, 23.533], [5.433, 21.627, 23.518], [2.686, 17.075, 23.438], [5.459, 30.661, 23.44], [2.745, 26.202, 23.55], [5.397, 39.789, 23.549], [2.714, 35.214, 23.516], [6.75, 20.897, 25.676], [4.075, 43.541, 25.676], [6.75, 29.954, 25.676], [4.075, 25.426, 25.676], [6.75, 39.012, 25.676], [4.075, 34.483, 25.676], [2.737, 18.632, 25.676], [5.413, 41.277, 25.676], [2.737, 27.69, 25.676], [5.413, 23.161, 25.676], [2.737, 36.748, 25.676], [5.413, 32.219, 25.676], [4.075, 20.897, 25.676], [6.75, 43.541, 25.676], [4.075, 29.954, 25.676], [6.75, 25.426, 25.676], [4.075, 39.012, 25.676], [6.75, 34.483, 25.676], [5.413, 18.632, 25.676], [2.737, 41.277, 25.676], [5.413, 27.69, 25.676], [2.737, 23.161, 25.676], [5.413, 36.748, 25.676], [2.737, 32.219, 25.676], [6.75, 17.877, 27.821], [4.075, 40.522, 27.821], [6.75, 26.935, 27.821], [4.075, 22.406, 27.821], [6.75, 35.993, 27.821], [4.075, 31.464, 27.821], [5.413, 20.142, 27.821], [2.737, 42.786, 27.821], [5.413, 29.2, 27.821], [2.737, 24.671, 27.821], [5.413, 38.258, 27.821], [2.737, 33.729, 27.821], [4.075, 17.877, 27.821], [6.75, 40.522, 27.821], [4.075, 26.935, 27.821], [6.75, 22.406, 27.821], [4.075, 35.993, 27.821], [6.75, 31.464, 27.821], [2.737, 20.142, 27.821], [5.413, 42.786, 27.821], [2.737, 29.2, 27.821], [5.413, 24.671, 27.821], [2.737, 38.258, 27.821], [5.413, 33.729, 27.821]]}, "structure_relaxed_by_DFT": {"cell_angstrom": [[5.35, 0.0, 0.0], [0.0, 27.173, 0.0], [0.0, 0.0, 33.321]], "elements": ["Ca", "Ca", "Ca", "Ca", "Ca", "Ca", "Ca", "Ca", "Ca", "Ca", "O", "O", "O", "O", "O", "O", "O", "O", "O", "O", "O", "O", "O", "O", "O", "O", "O", "O", "O", "O", "Ti", "Ti", "Ti", "Ti", "Ti", "Ti", "Ti", "Ti", "Ti", "Ti", "O", "O", "O", "O", "O", "O", "O", "O", "O", "O", "Ca", "Ca", "Ca", "Ca", "Ca", "Ca", "Ca", "Ca", "Ca", "Ca", "O", "O", "O", "O", "O", "O", "O", "O", "O", "O", "O", "O", "O", "O", "O", "O", "O", "O", "O", "O", "Ti", "Ti", "Ti", "Ti", "Ti", "Ti", "Ti", "Ti", "Ti", "Ti", "O", "O", "O", "O", "O", "O", "O", "O", "O", "O", "Ca", "Ca", "Ca", "Ca", "Ca", "Ca", "Ca", "Ca", "Ca", "Ca", "O", "O", "O", "O", "O", "O", "O", "O", "O", "O", "O", "O", "O", "O", "O", "O", "O", "O", "O", "O", "Ti", "Ti", "Ti", "Ti", "Ti", "Ti", "Ti", "Ti", "Ti", "Ti", "O", "O", "O", "O", "O", "O", "O", "O", "O", "O", "Ca", "Ca", "Ca", "Ca", "Ca", "Ca", "Ca", "Ca", "Ca", "Ca", "O", "O", "O", "O", "O", "O", "O", "O", "O", "O", "O", "O", "O", "O", "O", "O", "O", "O", "O", "O", "Ti", "Ti", "Ti", "Ti", "Ti", "Ti", "Ti", "Ti", "Ti", "Ti", "O", "O", "O", "O", "O", "O", "O", "O", "O", "O", "Cu", "Cu", "Cu", "Cu", "Cu", "Cu", "Cu", "Cu", "Cu", "Cu", "Cu", "Cu", "Cu", "Cu", "Cu", "Cu", "Cu", "Cu", "Au", "Au", "Au", "Au", "Au", "Au", "Cu", "Cu", "Cu", "Cu", "Cu", "Cu", "Cu", "Cu", "Cu", "Cu", "Cu", "Cu", "Cu", "Cu", "Cu", "Cu", "Cu", "Cu", "Au", "Au", "Au", "Au", "Au", "Au", "Cu", "Cu", "Cu", "Cu", "Cu", "Cu", "Cu", "Cu", "Cu", "Cu", "Cu", "Cu", "Cu", "Cu", "Cu", "Cu", "Cu", "Cu", "Au", "Au", "Au", "Au", "Au", "Au", "Cu", "Cu", "Cu", "Cu", "Cu", "Cu", "Cu", "Cu", "Cu", "Cu", "Cu", "Cu", "Cu", "Cu", "Cu", "Cu", "Cu", "Cu", "Au", "Au", "Au", "Au", "Au", "Au"], "positions_angstrom": [[2.761, 0.269, 5.69], [2.761, 5.704, 5.69], [2.761, 11.138, 5.69], [2.761, 16.573, 5.69], [2.761, 22.008, 5.69], [5.267, 2.986, 5.691], [5.267, 8.421, 5.691], [5.267, 13.856, 5.691], [5.267, 19.29, 5.691], [5.267, 24.725, 5.691], [3.022, 2.584, 5.5], [3.022, 8.019, 5.5], [3.022, 13.454, 5.5], [3.022, 18.888, 5.5], [3.022, 24.323, 5.5], [5.006, 5.302, 5.5], [5.006, 10.736, 5.5], [5.006, 16.171, 5.5], [5.006, 21.606, 5.5], [5.006, 27.04, 5.5], [1.599, 4.331, 7.121], [1.599, 9.766, 7.121], [1.599, 15.2, 7.121], [1.599, 20.635, 7.121], [1.599, 26.07, 7.121], [1.079, 1.613, 7.121], [1.079, 7.048, 7.121], [1.079, 12.483, 7.121], [1.079, 17.917, 7.121], [1.079, 23.352, 7.121], [2.675, 2.772, 7.351], [2.675, 8.206, 7.351], [2.675, 13.641, 7.351], [2.675, 19.076, 7.351], [2.675, 24.51, 7.351], [0.002, 0.054, 7.351], [0.002, 5.489, 7.351], [0.002, 10.924, 7.351], [0.002, 16.358, 7.351], [0.002, 21.793, 7.351], [3.757, 1.084, 7.67], [3.757, 6.518, 7.67], [3.757, 11.953, 7.67], [3.757, 17.388, 7.67], [3.757, 22.822, 7.67], [4.271, 3.801, 7.67], [4.271, 9.235, 7.67], [4.271, 14.67, 7.67], [4.271, 20.105, 7.67], [4.271, 25.539, 7.67], [2.71, 5.206, 9.345], [2.71, 10.64, 9.345], [2.71, 16.075, 9.345], [2.71, 21.51, 9.345], [2.71, 26.944, 9.345], [5.316, 2.488, 9.345], [5.316, 7.923, 9.345], [5.316, 13.358, 9.345], [5.316, 18.792, 9.345], [5.316, 24.227, 9.345], [2.278, 2.814, 9.313], [2.278, 8.249, 9.313], [2.278, 13.683, 9.313], [2.278, 19.118, 9.313], [2.278, 24.553, 9.313], [0.398, 0.097, 9.313], [0.398, 5.531, 9.313], [0.398, 10.966, 9.313], [0.398, 16.401, 9.313], [0.398, 21.835, 9.313], [4.232, 3.857, 10.911], [4.232, 9.291, 10.911], [4.232, 14.726, 10.911], [4.232, 20.161, 10.911], [4.232, 25.595, 10.911], [3.794, 1.139, 10.911], [3.794, 6.574, 10.911], [3.794, 12.009, 10.911], [3.794, 17.443, 10.911], [3.794, 22.878, 10.911], [0.005, 27.158, 11.201], [0.005, 5.419, 11.201], [0.005, 10.854, 11.201], [0.005, 16.288, 11.201], [0.005, 21.723, 11.201], [2.67, 2.702, 11.201], [2.67, 8.137, 11.201], [2.67, 13.571, 11.201], [2.67, 19.006, 11.201], [2.67, 24.441, 11.201], [1.117, 1.579, 11.523], [1.117, 7.013, 11.523], [1.117, 12.448, 11.523], [1.117, 17.883, 11.523], [1.117, 23.317, 11.523], [1.558, 4.296, 11.523], [1.558, 9.731, 11.523], [1.558, 15.165, 11.523], [1.558, 20.6, 11.523], [1.558, 26.035, 11.523], [2.609, 0.223, 13.141], [2.612, 5.66, 13.132], [2.634, 11.101, 13.126], [2.646, 16.528, 13.12], [2.624, 21.961, 13.133], [0.036, 2.94, 13.122], [0.057, 8.374, 13.135], [0.073, 13.81, 13.144], [0.069, 19.247, 13.134], [0.048, 24.688, 13.128], [3.078, 2.602, 13.134], [3.093, 8.041, 13.135], [3.11, 13.476, 13.14], [3.114, 18.92, 13.131], [3.089, 24.358, 13.14], [4.919, 5.335, 13.132], [4.944, 10.772, 13.142], [4.955, 16.19, 13.136], [4.94, 21.629, 13.136], [4.924, 27.063, 13.14], [1.519, 4.27, 14.687], [1.565, 9.717, 14.696], [1.592, 15.142, 14.717], [1.574, 20.579, 14.754], [1.531, 26.01, 14.744], [1.097, 1.556, 14.717], [1.114, 6.993, 14.754], [1.159, 12.423, 14.746], [1.17, 17.856, 14.686], [1.123, 23.304, 14.697], [2.652, 2.748, 15.004], [2.694, 8.182, 15.005], [2.724, 13.626, 15.015], [2.717, 19.038, 15.005], [2.671, 24.476, 15.003], [5.313, 0.038, 15.015], [5.318, 5.448, 15.005], [5.365, 10.887, 15.003], [5.384, 16.336, 15.004], [5.34, 21.769, 15.006], [3.766, 1.133, 15.365], [3.782, 6.57, 15.37], [3.844, 12.007, 15.375], [3.861, 17.436, 15.351], [3.789, 22.874, 15.353], [4.182, 3.848, 15.348], [4.251, 9.288, 15.353], [4.275, 14.72, 15.366], [4.257, 20.156, 15.368], [4.2, 25.592, 15.373], [2.701, 5.222, 17.016], [2.79, 10.669, 16.99], [2.842, 16.096, 17.023], [2.75, 21.502, 16.985], [2.712, 26.914, 16.981], [5.205, 2.508, 17.019], [5.29, 7.912, 16.984], [5.336, 13.327, 16.976], [5.343, 18.812, 17.014], [5.258, 24.256, 16.987], [2.165, 2.852, 16.948], [2.246, 8.329, 16.923], [2.288, 13.684, 16.96], [2.311, 19.005, 16.935], [2.208, 24.534, 16.994], [0.409, 0.099, 16.958], [0.383, 5.42, 16.933], [0.49, 10.944, 16.995], [0.532, 16.441, 16.95], [0.447, 21.914, 16.921], [4.082, 3.949, 18.6], [4.181, 9.393, 18.53], [4.328, 14.812, 18.453], [4.183, 20.27, 18.449], [4.14, 25.691, 18.526], [3.725, 1.225, 18.454], [3.856, 6.678, 18.457], [3.917, 12.104, 18.523], [3.974, 17.539, 18.608], [3.872, 22.983, 18.526], [0.01, 27.089, 18.785], [-0.008, 5.326, 18.769], [0.042, 10.743, 18.802], [0.156, 16.188, 18.766], [0.085, 21.624, 18.731], [2.546, 2.602, 18.766], [2.606, 8.038, 18.732], [2.692, 13.502, 18.784], [2.706, 18.914, 18.772], [2.658, 24.33, 18.803], [0.932, 1.664, 19.144], [1.155, 6.971, 18.932], [1.188, 12.519, 19.211], [1.238, 17.875, 19.22], [1.188, 23.241, 19.244], [1.471, 4.294, 19.212], [1.518, 9.657, 19.252], [1.774, 15.25, 19.143], [1.529, 20.553, 18.935], [1.523, 26.11, 19.203], [6.63, 17.859, 21.225], [3.885, 40.542, 21.465], [6.903, 26.765, 21.187], [4.017, 22.4, 21.388], [6.722, 36.04, 21.246], [4.048, 31.492, 21.343], [5.374, 20.12, 21.394], [2.49, 42.623, 21.109], [5.623, 29.032, 21.116], [2.763, 24.544, 21.569], [5.368, 38.129, 21.571], [2.761, 33.707, 21.398], [4.064, 17.899, 21.327], [6.569, 40.354, 21.197], [4.232, 26.95, 21.47], [6.756, 22.45, 21.239], [4.104, 35.987, 21.381], [6.838, 31.445, 21.215], [2.734, 20.128, 21.369], [5.186, 42.743, 21.447], [2.931, 29.155, 21.44], [5.349, 24.644, 21.384], [2.783, 38.234, 21.381], [5.401, 33.715, 21.368], [4.041, 19.365, 23.497], [6.748, 41.998, 23.429], [4.131, 28.431, 23.542], [6.734, 23.913, 23.518], [4.024, 37.495, 23.55], [6.762, 32.938, 23.466], [2.721, 21.674, 23.472], [5.384, 17.148, 23.472], [2.748, 30.732, 23.472], [5.455, 26.155, 23.502], [2.676, 39.742, 23.501], [5.412, 35.264, 23.468], [6.725, 19.352, 23.466], [4.001, 42.016, 23.547], [6.733, 28.41, 23.426], [4.109, 23.909, 23.551], [6.751, 37.502, 23.518], [4.099, 32.956, 23.5], [5.431, 21.644, 23.47], [2.68, 17.078, 23.387], [5.452, 30.666, 23.387], [2.741, 26.21, 23.499], [5.386, 39.797, 23.499], [2.703, 35.231, 23.471], [6.744, 20.888, 25.608], [4.069, 43.532, 25.608], [6.744, 29.946, 25.608], [4.069, 25.417, 25.608], [6.744, 39.003, 25.608], [4.069, 34.474, 25.608], [2.732, 18.623, 25.608], [5.407, 41.268, 25.608], [2.732, 27.681, 25.608], [5.407, 23.152, 25.608], [2.732, 36.739, 25.608], [5.407, 32.21, 25.608], [4.069, 20.888, 25.608], [6.744, 43.532, 25.608], [4.069, 29.946, 25.608], [6.744, 25.417, 25.608], [4.069, 39.003, 25.608], [6.744, 34.474, 25.608], [5.407, 18.623, 25.608], [2.732, 41.268, 25.608], [5.407, 27.681, 25.608], [2.732, 23.152, 25.608], [5.407, 36.739, 25.608], [2.732, 32.21, 25.608], [6.744, 17.868, 27.753], [4.069, 40.513, 27.753], [6.744, 26.926, 27.753], [4.069, 22.397, 27.753], [6.744, 35.984, 27.753], [4.069, 31.455, 27.753], [5.407, 20.133, 27.753], [2.732, 42.777, 27.753], [5.407, 29.191, 27.753], [2.732, 24.662, 27.753], [5.407, 38.248, 27.753], [2.732, 33.72, 27.753], [4.069, 17.868, 27.753], [6.744, 40.513, 27.753], [4.069, 26.926, 27.753], [6.744, 22.397, 27.753], [4.069, 35.984, 27.753], [6.744, 31.455, 27.753], [2.731, 20.133, 27.753], [5.407, 42.777, 27.753], [2.731, 29.191, 27.753], [5.407, 24.662, 27.753], [2.731, 38.248, 27.753], [5.407, 33.72, 27.753]]}, "run_times": ["search of a film's placings with PET-MAD (296 atoms): 670 s on 16 vCPUs (AMD EPYC).", "r²SCAN+rVV10 relaxation of a slab (296 atoms): 679 s on 60 vCPUs (Intel Xeon).", "r²SCAN+rVV10 relaxation of a slab, 4 runs (96 to 200 atoms): 256 to 1,114 s each on 16 vCPUs (AMD EPYC, Intel Xeon).", "r²SCAN+rVV10 levels of a slab (296 atoms): 254 s on 60 vCPUs (Intel Xeon)."]}